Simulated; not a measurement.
{"subject": "A step of wet etching: the Si–Si bond of Si(OH)₃–SiH₃, attacked in water by HF, with 6 further water molecules", "context": "The cluster is a free molecule that stands for one site of silicon, with no lattice to hold it. The etchant is met in dilute HF. Clusters and etchants are crossed systematically, so this needn't be a workable etch, and one step's rate isn't a film's etch rate.", "cluster_smiles": "O[Si:1](O)(O)[SiH3:2]", "etchant_smiles": "[FH:3]", "numbered_atoms": "1 is the centre, 2 leaves it, and 3 or an atom like it attacks. Protons on N, O, S and halogens are free to move, so the names are of the starting forms.", "total_charge": 0, "method": {"search": "A learned potential (OrbMol-v2), with a correction for the solvent that we fitted to DFT, searched at random for the complexes, intermediates and saddles, with protons passing directly or by way of the other molecules. It kept only paths on which the named etchant breaks the named bond, though a water may bind the centre too, and which leave the cluster's other bonds whole. So an attack by another of the molecules, on another bond or on a capping group may be faster. Most of that search ran on a quicker network that we taught to copy the potential, which then refined the lowest. All structures are closed shells, so no path by way of radicals, or of the solid's own electrons and holes, was searched.", "structures_and_vibrations": "B3LYP-D4 in PySCF, in a C-PCM continuum of water with SMD's radii (but at least 2 Å for metals), then converged the lowest candidates, followed each saddle downhill to both its ends by relaxations in short steps, and gave the vibrations, by differences of its forces. Its basis is def2-SVP on H to F, and def2-TZVP on heavier atoms without the main groups' f functions, with diffuse functions on N, chalcogens and halogens. Every structure, vibration and energy here is from DFT or beyond. ", "energies": "Final energies are single points by PySCF, in the def2-TZVPD basis with density fitting, in SMD's continuum of water at 25 °C, with SMD18's radii for Br and I and at least 2 Å for each metal. Elements past Kr have def2's scalar-relativistic core potentials, and there is no other relativity, no spin–orbit coupling and no counterpoise correction. The second continuum is C-PCM, with 1.2 times the van der Waals radii (1.32 Å for H, and at least 2.4 Å for metals) and no surface tensions. The values in a vacuum are on the same structures. There most ions with two or more negative charges don't bind their last electrons, which only the basis holds in. CCSD(T) is a composite estimate of its basis limit in a vacuum, with ωB97M-V's solvation energy added: Hartree–Fock in quadruple zeta, MP2's correlation extrapolated from triple and quadruple zeta (both by PySCF), and Psi4's DLPNO-CCSD(T) less its local MP2 in triple zeta, with its normal cut-offs, but for a tight one on pairs and looser ones on triples. The bases are jun-cc-pV(n+d)Z for H, B to F and Al to Cl, cc-pwCVnZ for the d block, and aug-cc-pwCVnZ less its highest diffuse shell for the heavier p block, with core potentials from Cu on. The d block's outer cores and the heavier p block's d shells are correlated, and other cores are frozen. On 14 small reactions of ours, the local approximation was 0.014 eV (0.6% of their mean size) from canonical CCSD(T) on average, and at most 0.04 eV (3%), and bound every complex a little too weakly.", "charges_and_bond_orders": "Charges, Wiberg's bond orders (both in intrinsic atomic orbitals) and frontier levels are ωB97M-V's in SMD. Atoms are numbered by their lines in that point's own structure, and angles are in degrees.", "free_energies": "A free energy adds to each method's energy the zero-point and thermal terms of a rigid rotor and harmonic oscillator, with Grimme's free-rotor entropy for soft modes, at 1 mol/L. Each state is the lowest arrangement that was found for it, with no symmetry number or entropy of conformers, so values are for one bond. Changes of conformer and of hydrogen bonds, the moves of protons away from an intermediate's centre or within the reactants' and products' complexes, and a metal's uptake of water are all taken to be fast.", "barriers_and_rates": "The barrier is the largest rise in free energy along the path, from the separate reactants, their complex, or any intermediate that is reached before that rise's top. B3LYP-D4, with estimated thermal terms, judges which minima off the path are so reached. But where such a minimum seemed deep enough to raise the barrier, and its way in lay within about 30 kJ/mol of that top, ωB97M-V at 25 °C settles it for all methods. Every method's barrier is along the path that is lowest by ωB97M-V, which needn't be its own lowest. Rates are Eyring's, with no tunnelling or recrossing. The continuum is that of pure water at 25 °C at every temperature, which is a rough stand-in for a hot or concentrated bath, and its own entropy is counted in the energy. Bringing molecules together costs a gas's entropy here, so a barrier from the separate reactants probably grows too fast with temperature, by roughly 15 kJ/mol in 100 K, and these rates give no reliable activation energy."}, "known_errors": "These calculations missed their check against measurements, in every method. On 31 measured rates of molecules in water, ωB97M-V's barriers are 13 kJ/mol (17%) off on average, which is over a hundredfold in rate. It orders 49 of 53 clearly different pairs of molecules' rates rightly, but its differences are about as far off as the measured ones are large. Against 19 etch rates of Si, Ge and their compounds, each taken as one site's barrier, it's 27 kJ/mol (30%) off, and orders only 16 of 21 clear pairs rightly, so it doesn't predict selectivities. Its 22 activation energies are 30 kJ/mol (51%) too low on average. No molecule tested an oxidation, fluoride's attack on Si, or any bond of Si or Ge but Si–O, and nothing tested HfO₂, ZrO₂, a low-k film or any III–V compound but AlN. For Si–Si and Si–H bonds, ωB97M-V's barriers are 4 kJ/mol (5%) off on average against five etch rates of silicon, in baths with no oxidant. In our own tests, three new searches in place of the one, with an earlier and less thorough way of following them up, moved 102 barriers by 4 kJ/mol (6%) on average, 13 of them by over 10, and by at most 26. Converging and vibrating the structures again in a triple-zeta basis on every atom moved 21 smaller cases' barriers by 1.2 kJ/mol (1.4%) on average, and by at most 4. The forces leave out the grid's response. Adding it, on a finer grid, moved 34 structures' free energies by 0.3 kJ/mol on average (0.4% of a typical barrier), and by at most 3.", "separate_reactants": {"about": "The zero of every level is the cluster alone at 1 mol/L, and the etchant together with its waters at 1 mol/L, each in the continuum.", "cluster": {"centre": "Si2", "centre's_charge": 1.56, "centre's_neighbours": [{"atoms": "Si2–Si5", "group": "SiH₃, which leaves", "length_ang": 2.341, "bond_order": 0.9, "charge": 0.3}, {"atoms": "Si2–O1", "group": "OH", "length_ang": 1.649, "bond_order": 0.74, "charge": -0.91, "hydrogen_bonds_accepted": 0, "angle_from_the_leaving_atom": 114}, {"atoms": "Si2–O3", "group": "OH", "length_ang": 1.648, "bond_order": 0.76, "charge": -0.91, "hydrogen_bonds_accepted": 0, "angle_from_the_leaving_atom": 105}, {"atoms": "Si2–O4", "group": "OH", "length_ang": 1.649, "bond_order": 0.74, "charge": -0.91, "hydrogen_bonds_accepted": 0, "angle_from_the_leaving_atom": 114}], "highest_filled_eV": -10.131, "lowest_empty_eV": 0.69}, "etchant_with_its_waters": {"molecules": "HF + 6 H₂O", "highest_filled_eV": -11.589}}, "mechanism": "associative: the centre takes a new group, and the bond breaks afterwards", "lowest_path_found": [{"point": "the reactants' complex", "molecules": "Si₂H₆O₃ + HF + 6 H₂O", "free_energy_at_25_C_kJ_per_mol": {"ωB97M-V": 16.9, "PBE0-D3(BJ)": 12.7, "r²SCAN-D4": 11.0, "LC-ωPBE-D3(BJ)": 19.8, "ωB97M-V in C-PCM": 18.7}, "energy_without_thermal_terms_by_ωB97M-V_kJ_per_mol": -51.3, "centre": "Si2", "centre's_charge": 1.52, "centre's_neighbours": [{"atoms": "Si2–Si5", "group": "SiH₃, which leaves", "length_ang": 2.339, "bond_order": 0.92, "charge": 0.32}, {"atoms": "Si2–O1", "group": "OH", "length_ang": 1.635, "bond_order": 0.8, "charge": -0.93, "hydrogen_bonds_accepted": 0, "angle_from_the_leaving_atom": 110}, {"atoms": "Si2–O3", "group": "OH", "length_ang": 1.651, "bond_order": 0.75, "charge": -0.91, "hydrogen_bonds_accepted": 1, "angle_from_the_leaving_atom": 108}, {"atoms": "Si2–O4", "group": "OH", "length_ang": 1.659, "bond_order": 0.7, "charge": -0.9, "hydrogen_bonds_accepted": 1, "angle_from_the_leaving_atom": 111}]}, {"point": "saddle 1", "what": "Between the two ends of its descents, Si2–F6 forms.", "unstable_mode_per_cm": "110i", "that_mode_mostly_changes": ["Si2–F6"], "free_energy_at_25_C_kJ_per_mol": {"ωB97M-V": 54.3, "PBE0-D3(BJ)": 58.7, "r²SCAN-D4": 47.2, "LC-ωPBE-D3(BJ)": 61.9, "ωB97M-V in C-PCM": 67.1}, "energy_without_thermal_terms_by_ωB97M-V_kJ_per_mol": -22.7, "centre": "Si2", "centre's_charge": 1.52, "centre's_neighbours": [{"atoms": "Si2–Si5", "group": "SiH₃, which leaves", "length_ang": 2.333, "bond_order": 0.9, "charge": 0.31}, {"atoms": "Si2–O1", "group": "OH", "length_ang": 1.697, "bond_order": 0.65, "charge": -0.94, "hydrogen_bonds_accepted": 0, "angle_from_the_leaving_atom": 105}, {"atoms": "Si2–O3", "group": "OH", "length_ang": 1.678, "bond_order": 0.7, "charge": -0.87, "hydrogen_bonds_accepted": 1, "angle_from_the_leaving_atom": 120}, {"atoms": "Si2–O4", "group": "OH", "length_ang": 1.674, "bond_order": 0.7, "charge": -0.87, "hydrogen_bonds_accepted": 1, "angle_from_the_leaving_atom": 117}, {"atoms": "Si2–F6", "group": "F", "length_ang": 2.151, "bond_order": 0.23, "charge": -0.65, "hydrogen_bonds_accepted": 2, "angle_from_the_leaving_atom": 78}]}, {"point": "intermediate 1", "what": "an adduct", "molecules": "Si₂H₆O₃F⁻ + H₃O⁺ + 5 H₂O", "free_energy_at_25_C_kJ_per_mol": {"ωB97M-V": 46.3, "PBE0-D3(BJ)": 49.9, "r²SCAN-D4": 40.6, "LC-ωPBE-D3(BJ)": 55.0, "ωB97M-V in C-PCM": 54.1}, "energy_without_thermal_terms_by_ωB97M-V_kJ_per_mol": -37.2, "centre": "Si2", "centre's_charge": 1.56, "centre's_neighbours": [{"atoms": "Si2–Si5", "group": "SiH₃, which leaves", "length_ang": 2.353, "bond_order": 0.87, "charge": 0.26}, {"atoms": "Si2–O1", "group": "OH", "length_ang": 1.742, "bond_order": 0.58, "charge": -0.91, "hydrogen_bonds_accepted": 1, "angle_from_the_leaving_atom": 93}, {"atoms": "Si2–O3", "group": "OH", "length_ang": 1.686, "bond_order": 0.71, "charge": -0.92, "hydrogen_bonds_accepted": 0, "angle_from_the_leaving_atom": 125}, {"atoms": "Si2–O4", "group": "OH", "length_ang": 1.726, "bond_order": 0.6, "charge": -0.83, "hydrogen_bonds_accepted": 2, "angle_from_the_leaving_atom": 119}, {"atoms": "Si2–F6", "group": "F", "length_ang": 1.789, "bond_order": 0.43, "charge": -0.67, "hydrogen_bonds_accepted": 0, "angle_from_the_leaving_atom": 86}]}, {"point": "saddle 2", "what": "Between the two ends of its descents, Si2–Si5 breaks and H15 moves from O4 to Si5.", "unstable_mode_per_cm": "128i", "that_mode_mostly_changes": ["Si2–Si5"], "free_energy_at_25_C_kJ_per_mol": {"ωB97M-V": 71.1, "PBE0-D3(BJ)": 74.5, "r²SCAN-D4": 68.4, "LC-ωPBE-D3(BJ)": 93.1, "ωB97M-V in C-PCM": 78.1}, "energy_without_thermal_terms_by_ωB97M-V_kJ_per_mol": 3.8, "centre": "Si2", "centre's_charge": 1.92, "centre's_neighbours": [{"atoms": "Si2–Si5", "group": "SiH₃, which leaves", "length_ang": 3.239, "bond_order": 0.22, "charge": -0.28}, {"atoms": "Si2–O1", "group": "OH", "length_ang": 1.638, "bond_order": 0.73, "charge": -0.88, "hydrogen_bonds_accepted": 1, "angle_from_the_leaving_atom": 83}, {"atoms": "Si2–O3", "group": "OH", "length_ang": 1.638, "bond_order": 0.76, "charge": -0.9, "hydrogen_bonds_accepted": 0, "angle_from_the_leaving_atom": 81}, {"atoms": "Si2–O4", "group": "OH", "length_ang": 1.652, "bond_order": 0.71, "charge": -0.88, "hydrogen_bonds_accepted": 1, "angle_from_the_leaving_atom": 80}, {"atoms": "Si2–F6", "group": "F", "length_ang": 1.63, "bond_order": 0.58, "charge": -0.61, "hydrogen_bonds_accepted": 0, "angle_from_the_leaving_atom": 178}]}, {"point": "the products' complex", "molecules": "SiH₃O₃F + SiH₄ + 6 H₂O", "free_energy_at_25_C_kJ_per_mol": {"ωB97M-V": -118.4, "PBE0-D3(BJ)": -94.5, "r²SCAN-D4": -110.4, "LC-ωPBE-D3(BJ)": -97.8, "ωB97M-V in C-PCM": -116.1}, "energy_without_thermal_terms_by_ωB97M-V_kJ_per_mol": -178.7, "centre": "Si2", "centre's_charge": 1.98, "centre's_neighbours": [{"atoms": "Si2–Si5", "group": "SiH₄, which leaves", "length_ang": 4.121, "bond_order": 0, "charge": 0.58}, {"atoms": "Si2–O1", "group": "OH", "length_ang": 1.635, "bond_order": 0.74, "charge": -0.91, "hydrogen_bonds_accepted": 1}, {"atoms": "Si2–O3", "group": "OH", "length_ang": 1.616, "bond_order": 0.79, "charge": -0.94, "hydrogen_bonds_accepted": 0}, {"atoms": "Si2–O4", "group": "OH", "length_ang": 1.616, "bond_order": 0.79, "charge": -0.95, "hydrogen_bonds_accepted": 0}, {"atoms": "Si2–F6", "group": "F", "length_ang": 1.612, "bond_order": 0.61, "charge": -0.59, "hydrogen_bonds_accepted": 0}]}], "barrier": {"at_25_C_kJ_per_mol": {"ωB97M-V": 71.1, "PBE0-D3(BJ)": 74.5, "r²SCAN-D4": 68.4, "LC-ωPBE-D3(BJ)": 93.1, "ωB97M-V in C-PCM": 78.1}, "range_over_the_methods_kJ_per_mol": 24.7, "that_range_as_percent_of_ωB97M-V's_barrier": 35, "by_ωB97M-V_it_runs": "from the separate reactants to saddle 2", "its_parts_by_ωB97M-V_kJ_per_mol": {"energy_in_a_vacuum": 23.8, "the_continuum": -20.0, "zero_point_energy": 12.1, "thermal_enthalpy": -2.0, "minus_T_times_entropy": 57.2}, "the_same_rise_by_the_structures'_B3LYP-D4_kJ_per_mol": 88.7}, "rates": [{"celsius": 25, "barrier_by_ωB97M-V_kJ_per_mol": 71.1, "log10_of_the_rate_per_second_with_1_mol_per_L_of_etchant": {"ωB97M-V": 0.3, "PBE0-D3(BJ)": -0.3, "r²SCAN-D4": 0.8, "LC-ωPBE-D3(BJ)": -3.5, "ωB97M-V in C-PCM": -0.9}, "log10_of_the_dilute_rate_constant_from_the_separate_reactants_by_ωB97M-V_L_per_mol_s": 0.3}, {"celsius": 80, "barrier_by_ωB97M-V_kJ_per_mol": 82.2, "log10_of_the_rate_per_second_with_1_mol_per_L_of_etchant": {"ωB97M-V": 0.7, "PBE0-D3(BJ)": 0.2, "r²SCAN-D4": 1.1, "LC-ωPBE-D3(BJ)": -2.5, "ωB97M-V in C-PCM": -0.3}}], "another_path": {"mechanism": "associative: the centre takes a new group, and the bond breaks afterwards", "points": ["the reactants' complex", "saddle 1", "intermediate 1", {"point": "saddle 3", "what": "Between the two ends of its descents, Si2–Si5 breaks.", "unstable_mode_per_cm": "135i", "that_mode_mostly_changes": ["Si2–Si5"], "free_energy_at_25_C_kJ_per_mol": {"ωB97M-V": 72.0, "PBE0-D3(BJ)": 75.2, "r²SCAN-D4": 69.0, "LC-ωPBE-D3(BJ)": 94.1, "ωB97M-V in C-PCM": 82.3}, "energy_without_thermal_terms_by_ωB97M-V_kJ_per_mol": -1.2, "centre": "Si2", "centre's_charge": 1.88, "centre's_neighbours": [{"atoms": "Si2–Si5", "group": "SiH₃, which leaves", "length_ang": 3.157, "bond_order": 0.27, "charge": -0.22}, {"atoms": "Si2–O1", "group": "OH", "length_ang": 1.64, "bond_order": 0.74, "charge": -0.9, "hydrogen_bonds_accepted": 1, "angle_from_the_leaving_atom": 85}, {"atoms": "Si2–O3", "group": "OH", "length_ang": 1.649, "bond_order": 0.75, "charge": -0.91, "hydrogen_bonds_accepted": 0, "angle_from_the_leaving_atom": 80}, {"atoms": "Si2–O4", "group": "OH", "length_ang": 1.644, "bond_order": 0.73, "charge": -0.89, "hydrogen_bonds_accepted": 1, "angle_from_the_leaving_atom": 86}, {"atoms": "Si2–F6", "group": "F", "length_ang": 1.646, "bond_order": 0.55, "charge": -0.62, "hydrogen_bonds_accepted": 0, "angle_from_the_leaving_atom": 175}]}, {"point": "intermediate 2", "what": "an intermediate with the bond broken and a new group on the centre", "molecules": "SiH₃O₃F + SiH₃⁻ + H₃O⁺ + 5 H₂O", "free_energy_at_25_C_kJ_per_mol": {"ωB97M-V": 43.6, "PBE0-D3(BJ)": 41.7, "r²SCAN-D4": 31.5, "LC-ωPBE-D3(BJ)": 64.8, "ωB97M-V in C-PCM": 53.5}, "energy_without_thermal_terms_by_ωB97M-V_kJ_per_mol": -23.4, "centre": "Si2", "centre's_charge": 1.99, "centre's_neighbours": [{"atoms": "Si2–Si5", "group": "SiH₃, which leaves", "length_ang": 4.303, "bond_order": 0, "charge": -0.24}, {"atoms": "Si2–O1", "group": "OH", "length_ang": 1.616, "bond_order": 0.8, "charge": -0.93, "hydrogen_bonds_accepted": 0, "angle_from_the_leaving_atom": 78}, {"atoms": "Si2–O3", "group": "OH", "length_ang": 1.625, "bond_order": 0.77, "charge": -0.92, "hydrogen_bonds_accepted": 1, "angle_from_the_leaving_atom": 144}, {"atoms": "Si2–O4", "group": "OH", "length_ang": 1.627, "bond_order": 0.76, "charge": -0.9, "hydrogen_bonds_accepted": 1, "angle_from_the_leaving_atom": 41}, {"atoms": "Si2–F6", "group": "F", "length_ang": 1.613, "bond_order": 0.62, "charge": -0.59, "hydrogen_bonds_accepted": 0, "angle_from_the_leaving_atom": 102}]}, {"point": "saddle 4", "what": "Between the two ends of its descents, H15 moves from O4 to Si5.", "unstable_mode_per_cm": "715i", "that_mode_mostly_changes": ["Si5–H15", "O4–H15"], "free_energy_at_25_C_kJ_per_mol": {"ωB97M-V": 47.5, "PBE0-D3(BJ)": 43.4, "r²SCAN-D4": 32.3, "LC-ωPBE-D3(BJ)": 65.8, "ωB97M-V in C-PCM": 57.4}, "energy_without_thermal_terms_by_ωB97M-V_kJ_per_mol": -13.2, "centre": "Si2", "centre's_charge": 1.98, "centre's_neighbours": [{"atoms": "Si2–Si5", "group": "SiH₃, which leaves", "length_ang": 4.171, "bond_order": 0, "charge": -0.08}, {"atoms": "Si2–O1", "group": "OH", "length_ang": 1.634, "bond_order": 0.74, "charge": -0.91, "hydrogen_bonds_accepted": 1, "angle_from_the_leaving_atom": 91}, {"atoms": "Si2–O3", "group": "OH", "length_ang": 1.633, "bond_order": 0.76, "charge": -0.91, "hydrogen_bonds_accepted": 0, "angle_from_the_leaving_atom": 146}, {"atoms": "Si2–O4", "group": "OH", "length_ang": 1.603, "bond_order": 0.83, "charge": -0.95, "hydrogen_bonds_accepted": 1, "angle_from_the_leaving_atom": 39}, {"atoms": "Si2–F6", "group": "F", "length_ang": 1.617, "bond_order": 0.61, "charge": -0.59, "hydrogen_bonds_accepted": 0, "angle_from_the_leaving_atom": 89}], "other_changing_bonds": [{"atoms": "O4–H15", "length_ang": 1.149, "bond_order": 0.47}, {"atoms": "Si5–H15", "length_ang": 1.935, "bond_order": 0.44}]}, "the products' complex"], "barrier_at_25_C_kJ_per_mol": {"ωB97M-V": 72.0, "PBE0-D3(BJ)": 75.2, "r²SCAN-D4": 69.0, "LC-ωPBE-D3(BJ)": 94.1, "ωB97M-V in C-PCM": 82.3}}, "net_reaction": {"about": "That bond's reaction with the neutral reagent, between separate molecules in the continuum with no explicit water, each at 1 mol/L but for water, which is pure. Against eight measured equilibria, ωB97M-V's net reactions are 28 kJ/mol (109%) too favourable for the four in which HF replaces a borate's OH, and 6 (47%) off on average for the rest. Against the NBS tables (Wagman et al., J. Phys. Chem. Ref. Data 11, Suppl. 2, 1982), ωB97M-V in SMD hydrates a lone HF 14 kJ/mol (43%) too weakly, and a water 4 kJ/mol (16%) too strongly, which by itself makes the side with HF too high.", "smiles": "F + O[Si](O)(O)[SiH3] >> O[Si](O)(O)F + [SiH4]", "free_energy_at_25_C_kJ_per_mol": {"ωB97M-V": -163.8, "PBE0-D3(BJ)": -142.8, "r²SCAN-D4": -160.7, "LC-ωPBE-D3(BJ)": -148.9, "CCSD(T)": -160.9, "ωB97M-V in C-PCM": -165.5}, "energy_without_thermal_terms_by_ωB97M-V_kJ_per_mol": -155.5}, "starts_in_the_search": 8502, "series": ["Si–SiH₃, with OH or SiH₃ on the centre, in which what changes is the number of SiH₃ groups on the centre", "Si–SiH₃, with H or OH on the centre, in which what changes is the number of OH groups on the centre", "Si–SiH₃, with OH or F on the centre, in which what changes is the number of F groups on the centre", "M(OH)₃–M′H₃, in which what changes is the elements M and M′", "Si(OH)₃ bound to a larger piece of Si or SiGe, in which what changes is the group that leaves", "Si(OH)₃ bound to a substituted Si, in which what changes is the group that leaves", "Si(OH)₃ bound to a dopant, in which what changes is the group that leaves", "Si(OH)₃–SiH₃ with each etchant"], "structures_ang": {"the separate cluster": ["O -1.732 -1.015 0.006", "Si -0.203 -0.495 -0.323", "O 0.936 -1.598 0.124", "O -0.298 -0.325 -1.960", "Si 0.374 1.481 0.791", "H -1.951 -1.254 0.920", "H 0.886 -2.505 -0.220", "H 0.492 -0.037 -2.441", "H 0.319 1.281 2.263", "H -0.574 2.564 0.421", "H 1.750 1.904 0.418"], "the reactants' complex": ["O 2.256 -0.324 -0.954", "Si 0.825 0.375 -1.323", "O -0.393 -0.736 -1.412", "O 0.504 1.473 -0.121", "Si 0.966 1.447 -3.398", "F 1.922 -0.636 3.261", "O -1.821 2.872 -0.227", "O 2.289 -2.111 1.080", "O 0.101 0.623 2.440", "O -0.275 -2.732 0.402", "O -2.872 0.248 -0.419", "O -1.913 -1.015 1.881", "H 2.320 -0.974 -0.206", "H -0.375 -1.518 -0.796", "H -0.318 2.024 -0.193", "H -0.309 2.157 -3.683", "H 1.215 0.469 -4.490", "H 2.067 2.446 -3.397", "H 1.080 -0.052 2.886", "H -1.941 3.479 -0.975", "H -1.998 3.405 0.564", "H 2.253 -1.628 1.941", "H 3.025 -2.739 1.148", "H 0.329 0.961 1.536", "H -0.679 0.007 2.285", "H 0.671 -2.674 0.688", "H -0.427 -3.653 0.141", "H -2.099 -0.120 -0.897", "H -2.647 1.198 -0.329", "H -1.405 -1.729 1.435", "H -2.353 -0.542 1.134"], "saddle 1": ["O -2.792 -0.886 -1.378", "Si -1.757 -0.103 -0.285", "O -1.436 1.147 -1.357", "O -0.594 -1.303 -0.175", "Si -3.056 0.288 1.613", "F -0.430 1.057 0.949", "O 0.165 0.447 -3.504", "O 2.899 -0.601 -0.524", "O 1.870 1.879 -0.106", "O 1.464 -1.545 1.643", "O 1.149 -1.477 -2.105", "O 0.725 0.518 3.238", "H -3.101 -1.759 -1.099", "H -0.933 1.863 -0.941", "H 0.074 -1.278 0.554", "H -3.290 1.746 1.804", "H -4.397 -0.360 1.538", "H -2.390 -0.232 2.837", "H 1.948 -1.114 -1.521", "H -0.449 0.786 -2.806", "H 0.774 1.178 -3.692", "H 2.621 0.348 -0.425", "H 2.549 -1.018 0.300", "H 1.000 1.601 0.279", "H 1.644 2.342 -0.927", "H 1.313 -0.867 2.351", "H 1.522 -2.401 2.093", "H 0.858 -0.721 -2.734", "H 0.398 -1.531 -1.425", "H 1.410 1.186 3.386", "H 0.244 0.812 2.421"], "intermediate 1": ["O -0.560 1.195 0.263", "Si -1.519 0.458 1.517", "O -0.815 1.421 2.707", "O -0.773 -1.082 1.286", "Si -3.542 0.928 0.410", "F -2.542 -0.311 2.767", "O 2.270 1.396 0.380", "O -0.447 0.325 -2.195", "O 2.260 -2.101 -0.958", "O 2.071 -1.089 1.587", "O 2.319 0.391 -2.189", "O -0.266 -1.986 -1.079", "H 2.459 -1.281 -1.468", "H -1.151 1.230 3.595", "H -1.145 -1.763 1.869", "H -4.417 1.806 1.242", "H -3.408 1.604 -0.914", "H -4.326 -0.319 0.167", "H -0.584 0.753 -1.290", "H 2.777 2.204 0.548", "H 0.398 1.311 0.439", "H 1.360 0.455 -2.405", "H -1.166 0.624 -2.772", "H 2.256 -0.168 1.296", "H 0.773 -2.114 -1.066", "H 2.330 -1.815 -0.010", "H 1.092 -1.131 1.587", "H 2.797 0.728 -2.961", "H 2.421 1.163 -0.566", "H -0.504 -1.676 -0.133", "H -0.418 -1.157 -1.653"], "saddle 2": ["O -0.436 0.231 1.411", "Si -1.766 -0.700 1.194", "O -3.077 -0.398 2.128", "O -1.987 -1.321 -0.321", "Si -2.872 1.934 -0.333", "F -1.251 -2.055 1.939", "O 0.650 1.916 -0.313", "O 3.087 1.324 0.763", "O 2.173 -2.643 0.259", "O 1.960 -0.690 1.863", "O 0.780 0.492 -2.584", "O 0.322 -2.067 -1.637", "H 2.066 -1.505 1.228", "H -3.577 0.375 1.812", "H -2.397 -0.665 -0.913", "H -4.290 2.487 -0.403", "H -2.179 3.183 0.191", "H -2.513 2.096 -1.804", "H 2.266 1.709 0.366", "H 0.678 1.446 -1.193", "H -0.174 0.937 0.752", "H 1.663 0.535 -2.981", "H 3.414 1.989 1.390", "H 0.996 -0.395 1.780", "H 1.487 -2.499 -0.446", "H 1.944 -3.487 0.679", "H 2.499 0.094 1.465", "H 0.666 -0.449 -2.308", "H 0.257 2.786 -0.479", "H -0.548 -1.905 -1.200", "H 0.160 -2.753 -2.303"], "the products' complex": ["O 0.631 -2.097 0.901", "Si 0.186 -0.792 1.780", "O -1.233 -0.190 1.295", "O 1.425 0.241 1.868", "Si -1.327 3.004 2.311", "F -0.070 -1.251 3.305", "O -1.460 0.562 -1.208", "O -0.525 -1.699 -2.479", "O 2.457 1.029 -0.435", "O -1.332 -3.438 -0.380", "O 2.075 -1.543 -1.411", "O 0.436 2.598 -1.555", "H 1.787 1.599 -0.875", "H -1.331 0.117 0.340", "H -1.420 4.407 2.793", "H -0.912 2.137 3.438", "H -2.657 2.585 1.806", "H -0.327 2.940 1.221", "H -0.091 -2.643 0.492", "H -0.816 1.284 -1.377", "H -1.128 -0.214 -1.726", "H -0.875 -2.362 -1.848", "H 0.431 -1.656 -2.259", "H 1.831 0.581 1.014", "H 2.420 0.169 -0.912", "H -2.221 -3.290 -0.018", "H -1.250 -4.401 -0.467", "H 1.707 -1.856 -0.553", "H 2.795 -2.154 -1.631", "H 0.229 3.358 -0.988", "H 0.566 2.970 -2.442"], "saddle 3": ["O 0.269 0.367 1.870", "Si -1.173 -0.366 1.601", "O -2.464 0.022 2.550", "O -1.437 -1.026 0.119", "Si -2.030 2.377 0.293", "F -0.833 -1.777 2.378", "O 1.460 2.178 0.314", "O -1.141 0.254 -2.275", "O 2.222 -1.771 -0.676", "O 2.547 -1.104 1.767", "O 1.533 0.438 -1.846", "O 0.058 -3.129 -0.726", "H 1.982 -0.908 -1.162", "H -2.876 0.859 2.283", "H -1.418 -0.477 -0.700", "H -1.044 3.539 0.349", "H -2.312 2.445 -1.208", "H -3.267 3.142 0.746", "H -1.612 1.106 -2.210", "H 0.832 2.891 0.112", "H 0.596 1.113 1.296", "H 0.578 0.382 -2.107", "H -1.502 -0.194 -3.056", "H 2.520 -1.865 2.369", "H 1.380 -2.367 -0.699", "H 2.388 -1.529 0.315", "H 1.709 -0.601 1.933", "H 2.024 0.660 -2.652", "H 1.533 1.654 -0.518", "H 0.046 -3.862 -0.092", "H -0.569 -2.451 -0.365"], "intermediate 2": ["O -0.232 1.300 2.215", "Si -0.661 -0.229 1.919", "O 0.593 -1.238 2.139", "O -1.330 -0.478 0.457", "Si -2.922 1.921 -1.045", "F -1.778 -0.553 3.038", "O 1.704 2.264 0.628", "O 0.562 -3.668 1.106", "O 1.653 -0.633 -1.636", "O 2.779 -0.292 0.616", "O 0.389 1.634 -1.703", "O -0.240 -2.332 -1.174", "H 1.145 0.243 -1.741", "H 0.549 -2.186 1.811", "H -1.723 0.308 -0.069", "H -4.024 1.376 -1.938", "H -3.777 2.381 0.124", "H -2.729 3.268 -1.723", "H -0.124 -4.256 1.460", "H 2.038 3.167 0.739", "H 0.482 1.720 1.664", "H -0.575 1.570 -1.451", "H 0.244 -3.406 0.212", "H 2.618 0.676 0.704", "H 0.943 -1.357 -1.525", "H 2.153 -0.549 -0.724", "H 2.142 -0.693 1.249", "H 0.414 2.156 -2.521", "H 1.288 2.223 -0.266", "H -0.795 -1.701 -0.647", "H -0.786 -2.637 -1.916"], "saddle 4": ["O 1.261 1.337 1.274", "Si 1.485 1.872 -0.253", "O 0.752 3.307 -0.520", "O 1.029 0.878 -1.425", "Si 2.053 -2.023 -1.631", "F 3.088 2.080 -0.309", "O -1.295 1.001 2.054", "O -0.863 -1.536 1.718", "O -2.761 1.976 0.067", "O -1.513 -2.073 -0.682", "O 1.693 -1.348 1.908", "O -1.585 0.393 -1.824", "H 0.326 1.276 1.609", "H 0.798 3.995 0.162", "H 1.459 -0.185 -1.509", "H 2.729 -2.592 -0.390", "H 3.014 -2.532 -2.683", "H 0.952 -3.064 -1.775", "H -1.589 -1.203 -1.154", "H -1.907 1.394 1.365", "H -1.597 1.321 2.919", "H 0.163 -1.551 1.782", "H -1.120 -0.565 1.881", "H -2.414 1.429 -0.682", "H -3.704 1.761 0.125", "H -1.125 -1.764 0.738", "H -0.754 -2.517 -1.103", "H 1.736 -0.387 1.700", "H 2.135 -1.787 1.157", "H -1.825 0.483 -2.758", "H -0.619 0.624 -1.761"]}, "run_times": ["search by a learned potential (OrbMol-v2) plus a model of solvation (31 atoms): 725 s on 32 vCPUs (AMD EPYC).", "convergence of saddles, with the descents to their ends, by B3LYP-D4 in C-PCM water, in PySCF, 4 runs (31 atoms): 762 to 966 s each on 8 vCPUs (AMD EPYC).", "relaxation of the lowest candidates by B3LYP-D4 in C-PCM water, in PySCF, 4 runs (31 atoms): 557 to 592 s each on 8 vCPUs (AMD EPYC).", "vibrations by B3LYP-D4 in C-PCM water, in PySCF, 8 runs (31 atoms): 561 to 980 s each on 32 vCPUs (AMD EPYC, Intel Xeon).", "search by a learned potential (OrbMol-v2) plus a model of solvation, 2 runs (11 to 20 atoms): 36 to 680 s each on 16 vCPUs (AMD EPYC, Intel Xeon).", "relaxation of the lowest candidates by B3LYP-D4 in C-PCM water, in PySCF, 5 runs (2 to 20 atoms): 12 to 271 s each on 4 vCPUs (AMD EPYC, Intel Xeon).", "vibrations by B3LYP-D4 in C-PCM water, in PySCF, 4 runs (2 to 11 atoms): 7 to 167 s each on 4 vCPUs (AMD EPYC).", "vibrations by B3LYP-D4 in C-PCM water, in PySCF (20 atoms): 299 s on 16 vCPUs (Intel Xeon).", "search by a learned potential (OrbMol-v2) plus a model of solvation, 3 runs (2 to 8 atoms): 11 to 142 s each on 4 vCPUs (AMD EPYC).", "def2-TZVPD single points in PySCF, in four functionals in SMD water, and in ωB97M-V also in C-PCM and a vacuum, 8 runs (31 atoms): 486 to 903 s each on 8 vCPUs (AMD EPYC, Intel Xeon).", "def2-TZVPD single points in PySCF, in four functionals in SMD water, and in ωB97M-V also in C-PCM and a vacuum, 5 runs (2 to 20 atoms): 11 to 288 s each on 4 vCPUs (AMD EPYC, Intel Xeon)."]}